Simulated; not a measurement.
{"formula": "GaAs", "space_group": "F-43m", "property": "a dopant's or impurity's charge states, levels and formation energy", "of": {"defect": "La on Ga's site"}, "series": ["Guests on Ga's site in GaAs (F-43m)", "La on Ga's site in different crystals"], "results": {"r²SCAN": {"method": {"name": "r²SCAN supercell at one k-point, searched from several starting structures in PBEsol, corrected for its size, and set against HSE06's band edges", "program": "VASP 6.6.1 for the supercells and the alignment of the band edges, and our DFT code for the host's permittivities, gap in HSE06 and competing phases, with our own scripts for the search, the relaxations and the size correction", "known_error": "As it's run here, against 16 measured levels of s and p elements on a site (12 in Si or Ge), this method was 0.09 eV off on average, or 7% of the gap (34% at worst), where guessing mid-gap is 31% off. That passed our mark. It gave no value for 2 more. The tests of the method as it's run here weren't blind: the calculation, and our rules for which values count, were refined after results on those cases had been seen, though nothing was fitted to them. Formation energies were checked only for 8 interstitial 3d metals in Si, and were 0.43 eV (16%) from measured ones on average, and mostly too low.", "formation_energies": "They are VASP's, and aren't shifted to our DFT code's, since no repeat in that code gave one. Only one of the host's elements is set by our DFT code's formation energy of the host. VASP's PAW files here are lighter, and on 247 binary compounds such files' formation energies differed from our DFT code's by 2% on average, but by up to 0.6 eV an ion in oxides."}, "values": {"stable_charges": null, "transition_levels": null, "formation_energy_with_fermi_level_at_valence_band_top_eV": null, "formation_energy_with_fermi_level_in_mid_gap_eV": null}}, "HSE06": {"method": {"name": "HSE06 supercell at one k-point, with the atoms relaxed from where r²SCAN left them after a search in PBEsol, and corrected for its size", "program": "Our DFT code, after the semilocal runs in VASP 6.6.1, with our own scripts for the search, the relaxations and the size correction", "known_error": "As it's run here, against 18 measured levels of s and p elements on a site (13 in Si or Ge), this method was 0.08 eV off on average, or 9% of the gap (36% at worst), and mostly too high, where guessing mid-gap is 32% off. That passed our mark. The tests of the method as it's run here weren't blind: the calculation, and our rules for which values count, were refined after results on those cases had been seen, though nothing was fitted to them."}, "values": {"stable_charges": null, "transition_levels": null}}, "DD-RSH-CAM": {"method": {"name": "DD-RSH-CAM supercell at one k-point, with the atoms relaxed from where r²SCAN left them after a search in PBEsol, and corrected for its size", "program": "Our DFT code, after the semilocal runs in VASP 6.6.1, with our own scripts for the search, the relaxations and the size correction", "known_error": "As it's run here, against 16 measured levels of s and p elements on a site (13 in Si or Ge), this method was 0.10 eV off on average, or 10% of the gap (42% at worst), and mostly too high, where guessing mid-gap is 31% off. That passed our mark. It gave no value for 2 more. The tests of the method as it's run here weren't blind: the calculation, and our rules for which values count, were refined after results on those cases had been seen, though nothing was fitted to them."}, "values": {"stable_charges": null, "transition_levels": null}}}, "explaining_quantities": {"about": "These are for the first supercell, and the charges that came out stable, except those whose energy is only an estimate. Each functional relaxes from the last one's structure, and stops once it's predicted to gain under 8 meV more (16 in r²SCAN, after its first step), so distances may be a few hundredths of an Å off its own minimum, or still the last one's. One k-point can split bonds that should be equal, by as much as 6% for a soft centre in a narrow gap, and so a splitting of that size doesn't show a real distortion. A guest's move off its site may be false too. Orbitals are Kohn–Sham ones at the supercell's one k-point, which misses the band edges, and count from that functional's own valence-band top with no correction for the cell's charge, so they aren't transition levels. The nearest atoms needn't all be bonded.", "host_band_edges_on_r²SCAN's_structure_with_the_mean_potentials_aligned": {"r²SCAN": {"valence_band_top_eV": 0.0, "conduction_band_bottom_eV": 0.93}, "HSE06": {"valence_band_top_eV": -0.17, "conduction_band_bottom_eV": 1.19}}, "r²SCAN": {"moments_and_shares": "within VASP's atomic spheres", "nearest_atoms_of_the_replaced_atom_Å": {"As": [2.45, 2.45, 2.45, 2.45]}, "by_charge": {"+2": {"is_settled": false, "nearest_atoms_Å": {"As": [2.84, 2.89, 3.02, 3.03, 3.44, 3.45], "Ga": [3.47, 3.48, 3.5, 3.5]}, "guest_off_its_site_Å": 1.17, "largest_move_of_a_host_atom_Å": 0.95, "the_cell's_moment_μB": 0, "highest_filled_orbital": {"percent_on_the_guest": 0}, "lowest_empty_orbital": {"eV": 0.78, "percent_on_the_guest": 18}}, "+1": {"is_settled": false, "nearest_atoms_Å": {"As": [2.8, 2.81, 2.9, 3.03], "Ga": [3.44, 3.45]}, "guest_off_its_site_Å": 1.02, "largest_move_of_a_host_atom_Å": 0.78, "the_cell's_moment_μB": 1, "moment_on_the_guest_μB": 0.1, "highest_filled_orbital": {"eV": 0.15, "percent_on_the_guest": 14}, "lowest_empty_orbital": {"eV": 0.6, "percent_on_the_guest": 18}}, "0": {"is_settled": false, "nearest_atoms_Å": {"As": [2.75, 2.76, 2.76, 3.1], "Ga": [3.33, 3.37, 3.41]}, "largest_move_of_a_host_atom_Å": 0.57, "the_cell's_moment_μB": 0, "highest_filled_orbital": {"eV": 0.08, "percent_on_the_guest": 15}, "lowest_empty_orbital": {"eV": 1.84, "percent_on_the_guest": 2}}}}, "HSE06": {"moments_and_shares": "Hirshfeld's and Voronoi's, in our DFT code", "nearest_atoms_of_the_replaced_atom_Å": {"As": [2.45, 2.45, 2.45, 2.45]}, "by_charge": {"+2": {"is_settled": false, "nearest_atoms_Å": {"As": [2.86, 2.91, 3.0, 3.01, 3.42, 3.43], "Ga": [3.46, 3.47, 3.49, 3.5]}, "guest_off_its_site_Å": 1.18, "largest_move_of_a_host_atom_Å": 0.97, "the_cell's_moment_μB": 0, "highest_filled_orbital": {"eV": -0.32, "percent_on_the_guest": 0}, "lowest_empty_orbital": {"eV": 1.21, "percent_on_the_guest": 11}}, "0": {"is_settled": false, "nearest_atoms_Å": {"As": [2.75, 2.75, 2.77, 3.13], "Ga": [3.31, 3.33, 3.39]}, "largest_move_of_a_host_atom_Å": 0.54, "the_cell's_moment_μB": 0, "highest_filled_orbital": {"eV": 0.01, "percent_on_the_guest": 10}, "lowest_empty_orbital": {"eV": 2.29, "percent_on_the_guest": 2}}}}, "DD-RSH-CAM": {"moments_and_shares": "Hirshfeld's and Voronoi's, in our DFT code", "nearest_atoms_of_the_replaced_atom_Å": {"As": [2.45, 2.45, 2.45, 2.45]}, "by_charge": {"+2": {"is_settled": false, "nearest_atoms_Å": {"As": [2.86, 2.91, 3.0, 3.0, 3.38, 3.39], "Ga": [3.45, 3.46, 3.48, 3.49]}, "guest_off_its_site_Å": 1.21, "largest_move_of_a_host_atom_Å": 0.98, "the_cell's_moment_μB": 0, "highest_filled_orbital": {"eV": -0.29, "percent_on_the_guest": 0}, "lowest_empty_orbital": {"eV": 1.3, "percent_on_the_guest": 10}}, "0": {"is_settled": false, "nearest_atoms_Å": {"As": [2.76, 2.76, 2.76, 3.14], "Ga": [3.28, 3.29, 3.34]}, "guest_off_its_site_Å": 1.18, "largest_move_of_a_host_atom_Å": 0.51, "the_cell's_moment_μB": 0, "highest_filled_orbital": {"eV": 0.04, "percent_on_the_guest": 10}, "lowest_empty_orbital": {"eV": 2.33, "percent_on_the_guest": 3}}}}}, "structure": {"host": {"relaxed_in": "r²SCAN", "relaxed_by": "our DFT code", "cell": {"a": 5.668}, "sites": [["Ga", "4a", 0, 0, 0], ["As", "4c", 0.25, 0.25, 0.25]], "starting_structure": "a measured one from the Crystallography Open Database"}, "defect_in_r²SCAN": {"supercell_vectors_Å": [[-8.502, 0.0, 8.502], [0.0, 8.502, 8.502], [-8.502, 8.502, 0.0]], "the_16_nearest_atoms_from_the_guest_by_charge_Å": {"+2, not settled": [["As", 1.99, -0.39, -1.99], ["As", -2.02, -0.48, 2.02], ["As", -1.24, 2.41, -1.33], ["As", 1.33, 2.42, 1.24], ["As", -1.31, -2.87, -1.38], ["As", 1.38, -2.88, 1.3], ["Ga", -0.03, -1.71, 3.02], ["Ga", -3.03, -1.7, 0.03], ["Ga", 3.07, -1.67, -0.13], ["Ga", 0.13, -1.66, -3.08], ["Ga", 2.85, 1.21, 2.74], ["Ga", -2.75, 1.21, -2.85], ["Ga", -2.91, 1.6, 2.89], ["Ga", 0.04, -4.44, -0.05], ["As", 1.45, -0.21, 4.23], ["As", -4.24, -0.2, -1.46]], "+1, not settled": [["As", 1.71, -0.75, -2.09], ["As", -2.09, -0.77, 1.71], ["As", 1.18, 2.39, 1.15], ["As", -1.46, 2.22, -1.47], ["Ga", -0.22, -1.96, 2.82], ["Ga", 2.84, -1.95, -0.24], ["As", 1.21, -3.19, 1.18], ["Ga", -3.17, -1.9, -0.2], ["Ga", -0.16, -1.89, -3.19], ["Ga", 2.64, 1.04, 2.61], ["As", -1.55, -3.16, -1.58], ["As", 1.21, -0.41, 4.05], ["As", 4.08, -0.41, 1.19], ["Ga", -3.08, 1.17, 2.74], ["Ga", 2.77, 1.17, -3.11], ["Ga", -2.97, 1.01, -3.0]], "0, not settled": [["As", 1.09, -0.94, -2.34], ["As", -2.31, -1.03, 1.09], ["As", 1.04, 2.37, 0.95], ["As", -1.71, 1.88, -1.78], ["Ga", -0.6, -2.28, 2.36], ["Ga", 2.42, -2.23, -0.72], ["Ga", 2.39, 0.81, 2.29], ["As", 0.87, -3.52, 0.78], ["As", 0.87, -0.7, 3.59], ["As", 3.68, -0.69, 0.77], ["Ga", -3.45, -2.23, -0.67], ["Ga", -3.42, 0.74, 2.28], ["Ga", -0.53, -2.21, -3.56], ["Ga", -0.53, 3.61, 2.25], ["Ga", 2.37, 0.71, -3.51], ["Ga", 2.35, 3.57, -0.64]]}}}, "notes": {"on all the methods": ["Charges from +2 to −2 were calculated, in a supercell of 54 atoms whose images lie 12.0 Å apart. There, at one mean-value k-point, away from Γ, VASP relaxed 16 defect structures with PBEsol, and then, with r²SCAN, the best at each charge that the defect held. A relaxation stops, often at its first step in the second functional, once it is predicted to gain under 4 meV more in the first or 8 meV in the second (16 after its first step), and that gain is counted. One that runs out of steps may have up to 50 meV left. The size correction (after Kumagai and Oba) uses a static permittivity of 13.6.", "An electron that might trap itself beside it wasn't sought.", "This La has no valence electron left to give once the defect's charge is 0, so at +2 the further holes are on the host's atoms.", "Only the nearest neighbours are listed, so longer bonds may be left out.", "Every value leaves out spin–orbit coupling, which in r²SCAN narrows the host's gap by 0.11 eV (11%).", "The host was relaxed with its symmetry kept. On a coarser k-mesh that both codes took, VASP's gap with the supercell's PAW files differs from our DFT code's in HSE06 by −0.016 eV (−1.2%), and in DD-RSH-CAM by −0.075 eV (−4.7%). The conduction-band bottom is set by our DFT code's gap, so depths below it from VASP's cells would change by as much against VASP's own.", "DD-RSH-CAM's share of exact exchange comes from the electronic permittivity in r²SCAN, and wasn't made self-consistent. Fitted to the screening in the random-phase approximation on r²SCAN's bands, its inverse range is 1.20 Å⁻¹.", "The search can miss a lower structure. In the quickest 59 settled defects of a random sample, twelve further random starting structures at each charge that they held lowered the least energy at some Fermi level by over 0.1 eV in 8, in r²SCAN's first supercell, and by up to 1.3 eV (26% of that gap). This record's search had no such random structures.", "These energies are the first supercell's alone, at one k-point. ", "To scale any error here, 0.1 eV is 7.4% of this crystal's gap in HSE06. The tests and other runs of ours that the methods' notes cite mostly used earlier builds of the programs."], "on r²SCAN": ["The band edges are HSE06's, by our DFT code, 1.4 eV apart, with the top placed by VASP. Aligned by the mean electrostatic potential, HSE06's valence-band top lies 0.17 eV below r²SCAN's, and its conduction-band bottom 0.25 eV above r²SCAN's, whose gap is 0.93 eV with the supercell's settings. Unless it is said below, a deep level stays put while those edges move, so its depth changes by that edge's shift.", "The defect's levels aren't settled, since the search for a trapped hole found, as its lowest, one that has at most a quarter of its orbital on any one atom, and whose depth this method can't give.", "What follows is what came out all the same, and none of it is settled.", "At a charge of 0, it has 4 As at 2.75 to 3.10 Å and 1 Ga at 3.33 Å, where Ga had 4 As at 2.45 Å, and lies 1.1 Å off the site. At a charge of +1, with one unpaired electron and 62% of the atoms' spin on two As and one La, it has 4 As at 2.80 to 3.03 Å, where Ga had 4 As at 2.45 Å, and lies 1.0 Å off the site, and 2 As atoms have moved 0.7 to 0.8 Å away from the defect's site. At a charge of +2, it has 6 As at 2.84 to 3.45 Å, where Ga had 4 As at 2.45 Å, and lies 1.2 Å off the site, and 2 As atoms have moved 0.7 to 1.0 Å away from the defect's site.", "Formation energy, not settled: 2.82 eV with the Fermi level in mid-gap (2.28 eV at the valence-band top and 2.82 eV at the conduction-band bottom), under the conditions of growth that favour the defect most, with chemical potentials, counted from the elements at 0 K, of −3.61 eV for La and −0.87 eV for Ga, in equilibrium with solid LaAs from the Materials Project.", "Its luminescence isn't settled, since its levels aren't, so these numbers are only for information. The atoms then move, by 9.7 amu^½ Å in mass-weighted distance, and give 0.45 eV to phonons, so the emission peaks at 0.61 eV. By the forces that set off that motion, the phonons' mean energy is 16 meV, and so the Huang–Rhys factor is 28. That makes the band 0.20 eV wide at half its height in the cold, and 0.37 eV at 300 K. The two states' parabolas cross 0.20 eV up, which is the classical barrier to capture without light. Any error in HSE06's gap passes into these energies.", "Where La has a partly filled d or f shell, its levels are less sure, since r²SCAN misplaces such a shell. That near the valence-band top, and at so high a charge, (+2/+1) may not lie in the gap at all, given the error of the correction for the cell's size.", "These further numbers aren't settled. At a charge of +1 the search for a trapped hole found one that is bound by 0.28 eV, but only 20% of it lies on its leading atom. The distortion that traps the hole costs 0.28 eV, so that its light would peak at 0.80 eV.", "The chemical potentials rest on energies at 0 K in r²SCAN, by our DFT code, of the elements, the host and any competing phases, each relaxed within its symmetry and searched for lower magnetic states in small cells. Those phases were picked from lists of known and predicted crystals by earlier calculations and learned potentials' estimates, so one may have been missed. Unmeasured cells that seem to be only the host with a little of the guest weren't counted.", "The formation energy depends only on the difference between the two chemical potentials, and other pairs may give the same."], "on HSE06": ["The defect's levels aren't settled, since the search for a trapped hole found, as its lowest, one that has at most a quarter of its orbital on any one atom, and whose depth this method can't give. What follows is what came out all the same, and none of it is settled.", "Our DFT code then relaxed the perfect cell and five of the defect's structures in HSE06, on the same lattice. The perfect cell's atoms hardly moved. The valence-band top is the perfect cell's highest level, moved by HSE06's step from its k-point to the true top, and the gap of 1.4 eV is HSE06's by our DFT code.", "At each structure's end our DFT code searched for a lower electronic state, with the net spin free. The atoms were held in that search, so it can miss a state that is lower only once they have moved. For the states that count it found none more than 0.03 eV lower.", "As the Fermi level rises through the gap, the defect's charge goes from +2 to 0. (+2/0) lies 0.27 eV above the valence-band top and 1.08 eV below the conduction-band bottom. It takes more than one electron at once, but there the charge +1 lies 0.02 eV higher, so near that a negative U isn't shown.", "Counting from the valence-band top, the study from r²SCAN's energies, in the same gap, has (+2/+1) at 0.24 eV; (+1/0) at 0.30 eV.", "At a charge of 0, it has 4 As at 2.75 to 3.13 Å and 2 Ga at 3.31 to 3.33 Å, where Ga had 4 As at 2.45 Å, and lies 1.1 Å off the site. At a charge of +2, it has 6 As at 2.86 to 3.43 Å and 2 Ga at 3.47 Å, where Ga had 4 As at 2.45 Å, and lies 1.2 Å off the site, and 2 As atoms have moved 0.8 to 1.0 Å away from the defect's site.", "The defect's own relaxation in HSE06 gained 0.01 eV at +2, 0.01 eV at +1, 0.02 eV at 0, 0.01 eV at −1 and 0.01 eV at −2.", "Its luminescence isn't settled, since its levels aren't, so these numbers are only for information. The atoms then move, by 7.3 amu^½ Å in mass-weighted distance, and give 0.50 eV to phonons, so the emission peaks at 0.56 eV. By the forces that set off that motion, the phonons' mean energy is 18 meV, and so the Huang–Rhys factor is 28. That makes the band 0.22 eV wide at half its height in the cold, and 0.39 eV at 300 K. The two states' parabolas cross 0.16 eV up, which is the classical barrier to capture without light. Any error in HSE06's gap passes into these energies. That isn't among the levels above, since the state at a charge of +1 misses being stable by 0.02 eV where it comes nearest. In that state, with one unpaired electron and 60% of the atoms' spin on two As and one La, it has 4 As at 2.81 to 2.99 Å, where Ga had 4 As at 2.45 Å, and lies 1.0 Å off the site, and 2 As atoms have moved 0.7 to 0.8 Å away from the defect's site.", "Where La has a partly filled d or f shell, its levels are less sure, since its starting structures and spins come from semilocal functionals, and a hybrid too can misplace such a shell. That near the valence-band top, and at so high a charge, (+2/0) may not lie in the gap at all, given the error of the correction for the cell's size."], "on DD-RSH-CAM": ["The defect's levels aren't settled, since the search for a trapped hole found, as its lowest, one that has at most a quarter of its orbital on any one atom, and whose depth this method can't give. What follows is what came out all the same, and none of it is settled.", "Our DFT code then relaxed the perfect cell and five of the defect's structures in DD-RSH-CAM, on the same lattice. The perfect cell's atoms hardly moved. The valence-band top is the perfect cell's highest level, moved by DD-RSH-CAM's step from its k-point to the true top, and the gap of 1.6 eV is DD-RSH-CAM's by our DFT code. DD-RSH-CAM's share of exact exchange falls from 100% at short range to 9% at long range, which is the inverse of the crystal's electronic permittivity, and is half way between at 0.4 Å.", "At each structure's end our DFT code searched for a lower electronic state, with the net spin free. The atoms were held in that search, so it can miss a state that is lower only once they have moved. For the states that count it found none more than 0.03 eV lower.", "As the Fermi level rises through the gap, the defect's charge goes from +2 to 0. (+2/0) lies 0.36 eV above the valence-band top and 1.21 eV below the conduction-band bottom. It takes more than one electron at once, but there the charge +1 lies 0.04 eV higher, so near that a negative U isn't shown.", "Counting from the valence-band top, the study from r²SCAN's energies, in HSE06's gap of 1.4 eV, has (+2/+1) at 0.24 eV; (+1/0) at 0.30 eV.", "At a charge of 0, it has 4 As at 2.76 to 3.14 Å and 3 Ga at 3.28 to 3.34 Å, where Ga had 4 As at 2.45 Å, and lies 1.2 Å off the site. At a charge of +2, it has 6 As at 2.86 to 3.39 Å and 4 Ga at 3.45 to 3.49 Å, where Ga had 4 As at 2.45 Å, and lies 1.2 Å off the site, and 2 As atoms have moved 0.8 to 1.0 Å away from the defect's site.", "The defect's own relaxation in DD-RSH-CAM gained 0.03 eV at +2, 0.02 eV at +1, 0.03 eV at 0, 0.02 eV at −1 and 0.03 eV at −2.", "At a charge of +2 the defect can capture an electron from the conduction-band bottom, which frees 1.17 eV. Its luminescence isn't settled, since its levels aren't, so these numbers are only for information. The atoms then move, by 7.5 amu^½ Å in mass-weighted distance, and give 0.48 eV to phonons, so the emission peaks at 0.70 eV. By the forces that set off that motion, the phonons' mean energy is 18 meV, and so the Huang–Rhys factor is 27. That makes the band 0.22 eV wide at half its height in the cold, and 0.38 eV at 300 K. The two states' parabolas cross 0.25 eV up, which is the classical barrier to capture without light. Any error in DD-RSH-CAM's gap passes into these energies. This capture is at the level (+2/+1), 0.40 eV above the valence-band top and 1.17 eV below the conduction-band bottom. That isn't among the levels above, since the state at a charge of +1 misses being stable by 0.04 eV where it comes nearest. In that state, with one unpaired electron and 60% of the atoms' spin on two As and one La, it has 4 As at 2.82 to 2.99 Å, where Ga had 4 As at 2.45 Å, and lies 1.0 Å off the site, and 2 As atoms have moved 0.8 Å away from the defect's site.", "Where La has a partly filled d or f shell, its levels are less sure, since its starting structures and spins come from semilocal functionals, and a hybrid too can misplace such a shell."]}, "run_times": ["HSE06 single point, with a search for lower states, in our DFT code (54 atoms): 153 s on 8 vCPUs (AMD EPYC).", "HSE06 relaxation, with a search for lower states, in our DFT code (54 atoms): 97 s on 8 vCPUs (AMD EPYC).", "HSE06 band edges of the host in our DFT code (2 atoms): 4 s on 16 vCPUs (AMD EPYC).", "HSE06 relaxation, with a search for lower states, in our DFT code, 5 runs (54 atoms): 12 to 29 s each on one H200.", "DD-RSH-CAM single point, with a search for lower states, in our DFT code (54 atoms): 197 s on 8 vCPUs (AMD EPYC).", "DD-RSH-CAM relaxation, with a search for lower states, in our DFT code (54 atoms): 93 s on 8 vCPUs (AMD EPYC).", "DD-RSH-CAM band edges of the host in our DFT code (2 atoms): 6 s on 16 vCPUs (AMD EPYC).", "DD-RSH-CAM relaxation, with a search for lower states, in our DFT code, 5 runs (54 atoms): 17 to 36 s each on one H200.", "HSE06 single point, with a search for lower states, in our DFT code (54 atoms): 11 s on one H200.", "DD-RSH-CAM single point, with a search for lower states, in our DFT code (54 atoms): 25 s on one H200."]}